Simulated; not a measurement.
{"formula": "RaCoF4", "space_group": "P2_1", "property": "relaxed structure and formation energy", "method": {"name": "r²SCAN+U (U = 2.3 eV on Co)", "program": "dft", "known_error": "On oxides and halides with a U in our tests, it missed measured formation enthalpies by 0.03 eV per atom and volumes by 1% on average."}, "notes": ["DFT took every step of the relaxation. No distortion of lower symmetry was looked for, except any that an order of spins or orbitals brings, so the crystal may be unstable against one.", "The values with spin–orbit coupling rest on a further run, with no atom moved and the spins started along c. All the others leave it out.", "The hull is built from a list of measured and predicted phases of these elements, in the same method. Most of those were relaxed by a learned potential and then loosely by DFT, which in a few left the potential's cell as it was.", "The energies of the metals with a U, and of O₂, F₂ and Cl₂, each have a shift that is fitted to measured formation enthalpies.", "In our tests on fluorides of Cr and Co, the method favoured the metal's higher valence by about 0.2 eV per metal atom, which bears on the energy above the hull.", "A label such as F1 counts that element's sites, in the structure's order.", "The formation energy is relative to bcc Ra, Co's fitted energy and F₂'s fitted energy.", "Our list of phases has no other structure of this formula, so none was compared.", "Nearly all the compounds of Ra from which the hull is built are copies of like elements' compounds, so a missing competing phase is likelier than usual.", "Radium has no stable isotope, so this crystal is radioactive.", "Its gap is called direct or indirect in the zone of the magnetic cell, which is twice as large as the crystal's primitive cell and folds its bands.", "In our tests on five chlorides and bromides, the gap in r²SCAN with a U was up to 1.5 eV too narrow. We have tested no fluoride, whose gap may be several eV too narrow.", "r²SCAN+U can choose the wrong magnetic order, or give one to a crystal that really has none.", "With a U, an order of the d orbitals can distort a crystal far more than it really does."], "caution": "Some of these results are doubtful; see the notes after them.", "structure": {"cell": {"a": 4.298, "b": 5.945, "c": 7.575, "beta": 106.16}, "sites": [["Ra", "2a", 0.1394, 0, 0.2811], ["Co", "2a", 0.4118, 0.0271, 0.8184], ["F", "2a", 0.0784, 0.5298, 0.1561], ["F", "2a", 0.3016, 0.2382, 0.6063], ["F", "2a", 0.3266, 0.7652, 0.6512], ["F", "2a", 0.4816, 0.3259, 0.9597]], "relaxed_in": "r²SCAN+U (U = 2.3 eV on Co)", "before_relaxation": {"source": "a guess, made by putting other elements into another crystal's structure, with its cell estimated from like compounds, by learned potentials and a fit to DFT's volumes", "space_group": "Cmc2_1", "cell": {"a": 4.557, "b": 14.068, "c": 5.685}, "sites": [["Ra", "4a", 0, 0.1432, 0], ["Co", "4a", 0, 0.4112, 0.0386], ["F", "4a", 0, 0.0744, 0.5438], ["F", "4a", 0, 0.2983, 0.2357], ["F", "4a", 0, 0.3319, 0.7585], ["F", "4a", 0, 0.4699, 0.3676]]}}, "values": {"formation_energy_eV_per_atom": -3.249, "energy_above_hull_meV_per_atom": 0, "band_gap_eV": 3.95, "gap_is_direct": true, "least_direct_gap_eV": 3.95, "density_g_per_cm3": 6.45, "volume_Å3_per_atom": 15.49, "magnetic_order": "antiferromagnetic", "kind_of_order_is_decided_in_this_method": true, "net_moment_μB_per_formula_unit": 0.0, "formation_energy_with_spin_orbit_eV_per_atom": -3.247, "band_gap_with_spin_orbit_eV": 3.94, "dimensions_of_bonding": 3, "is_polar": true, "nearest_neighbours_Å": {"Co–F": 1.98, "Ra–F": 2.71}, "neighbours": {"Ra": "11 F at 2.71 to 3.28 Å [2 more F at 3.72 Å]", "Co": "6 F at 1.98 to 2.17 Å [CoF₆ octahedron, angles 81 to 96°]", "F1": "2 Co at 2.15 and 2.17 Å (170° apart) and 3 Ra (1 at 2.94, 1 at 3.19 and 1 at 3.28 Å)", "F2": "1 Co at 1.99 Å and 3 Ra (2 at 2.76 and 1 at 2.79 Å)", "F3": "1 Co at 1.98 Å and 3 Ra (2 at 2.71 and 1 at 3.03 Å)", "F4": "2 Co at 2.01 and 2.05 Å (157° apart) and 2 Ra at 2.95 and 2.97 Å"}, "shortest_distances_of_other_pairs_Å": {"Ra–Co": 3.61, "Co–Co": 3.98}, "lowest_mixture_of_other_formulas": [{"formula": "Ra2CoF6", "space_group": "I4/mmm", "share_of_atoms": 0.625, "formation_energy_eV_per_atom": -3.536, "structure_is_by_analogy": true}, {"formula": "Ra2Co7F18", "space_group": "P-1", "share_of_atoms": 0.375, "formation_energy_eV_per_atom": -2.767, "structure_is_by_analogy": true}], "energy_above_that_mixture_meV_per_atom": -2}, "notes_on_the_results": {"notes": ["The crystal's structure is within 0.1 Å of space group Cmc2_1.", "The crystal's relaxation began in space group Cmc2_1 with 12 atoms in the primitive cell, and didn't keep that symmetry.", "Through its 11 F, Ra shares faces with 2 Ra and 2 Co, edges with 6 Ra and 5 Co, and corners with 2 Ra. Through its 6 F, Co shares faces with 2 Ra, edges with 5 Ra, and corners with 4 Co (Co–F–Co 157 to 170°).", "Occupations of the d shells' natural orbitals, out of 1 for each spin, with U = 2.3 eV on Co: Co, majority 1.00 × 4, 0.99 and minority 1.00 × 2, 0.10, 0.08, 0.03.", "The electrons with a U may settle in several states, and this is the lowest that a search found in this cell. The orbitals with a U have less symmetry than the starting structure, and the atoms were free to follow."]}, "run_times": {"relaxation_and_ground_state": ["r²SCAN+U single point, 19 runs: from 17 s (12 atoms, 36 k-points, light settings) to 6.5 min (12 atoms, 48 k-points, spin-polarised) on 4 vCPUs, summing to 26 min.", "r²SCAN+U single point, 3 runs (24 atoms, spin-polarised): from 34 s (16 k-points, light settings) to 2.2 min (120 k-points) on 16 vCPUs (AMD EPYC), summing to 3.3 min.", "r²SCAN+U search for the lowest filling of the orbitals, 4 runs (spin-polarised, light settings): from 50 s (24 atoms, 8 k-points) to 8.4 min (12 atoms, 16 k-points) on 4 vCPUs (AMD EPYC), summing to 19 min.", "r²SCAN+U relaxation (12 atoms, 48 k-points, spin-polarised, 12 steps): 11 min on 4 vCPUs (AMD EPYC).", "r²SCAN+U relaxation, 5 runs (12 atoms, spin-polarised): from 2.5 min (216 k-points, 2 steps) to 9.5 min (48 k-points, 22 steps) on 16 vCPUs (AMD EPYC), summing to 24 min.", "r²SCAN+U single point with band energies, 3 runs (24 atoms, spin-polarised): from 34 s (18 k-points, bands at 12 k-points) to 2.9 min (120 k-points, bands at 84 k-points) on 16 vCPUs (AMD EPYC), summing to 4.8 min.", "r²SCAN+U+SOC single point with band energies (24 atoms, 18 k-points, bands at 12 k-points): 3.1 min on 16 vCPUs (AMD EPYC).", "Together these used 13 vCPU-hours."]}}